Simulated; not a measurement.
{"formula": "Nb3NiB7", "space_group": "Cmcm", "property": "Bader charges", "method": {"name": "r²SCAN, with Bader's analysis of the density", "program": "our DFT code", "known_error": "In our tests on over 100 crystals, our DFT code's and VASP's mean charges of an element differed by 0.01 e in the median, and by about 0.3 e at most, in perchlorates, where our DFT code's match a calculation with all the electrons."}, "notes": ["Sites are numbered by element in the order of the structure's list, and are given only where an element's atoms differ by 0.05 e or more.", "A Bader charge is not an oxidation state: in a salt it's usually smaller, and in an alloy it also counts how the atoms share the space.", "Our own script averages the atoms' charges, and gives any maximum of the density on a bond between two like atoms of a non-metal or metalloid to those atoms.", "Electrons between the atoms, as in an electride, count as an atom's unless the density has a maximum there."], "values": {"mean_charges_e": {"Nb": 1.45, "Ni": 0.2, "B": -0.65}, "charges_of_unlike_sites_e": {"Nb1": 1.38, "Nb2": 1.49, "B1": -0.9, "B2": -0.71, "B3": -0.56, "B4": -0.55}, "mean_basin_volumes_Å3": {"Nb": 11.8, "Ni": 8.8, "B": 8.0}}, "structure": {"cell": {"a": 3.191, "b": 14.401, "c": 8.739}, "sites": [["Nb", "4c", 0, 0.2472, 0.25], ["Nb", "8f", 0, 0.1072, 0.5539], ["Ni", "4c", 0, 0.0489, 0.25], ["B", "4c", 0, 0.4306, 0.25], ["B", "8f", 0, 0.2723, 0.5321], ["B", "8f", 0, 0.367, 0.6506], ["B", "8f", 0, 0.4854, 0.5936]], "relaxed_in": "r²SCAN", "starting_structure": "a calculated one from the Alexandria database"}, "ground_state": {"method": "r²SCAN", "program": "our DFT code", "energy_above_hull_meV_per_atom": 95, "magnetic_order": "none"}, "run_times": {"this_property": ["Our DFT code, r²SCAN single point with Bader charges (22 atoms, 540 k-points): 12 s on 16 vCPUs (AMD EPYC)."]}}